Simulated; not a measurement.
{"formula": "Nb3GaN", "space_group": "Cmcm", "property": "electric field gradients and quadrupole couplings", "method": {"name": "r²SCAN", "program": "dft", "known_error": "In our tests on 74 crystals, 83 quadrupole couplings of various elements lay typically 10% from the measured ones, and within 25% four times in five, though small ones can be far off."}, "notes": ["The gradients are for atoms at rest. Vzz is the tensor's principal value of largest size. A coupling is the size of eQVzz/h, for the isotope's tabulated quadrupole moment Q (Stone, IAEA, INDC(NDS)-0833, 2021). A site's number counts its element's sites in the structure's order."], "caution": "Some of these results are doubtful; see the notes after them.", "structure": {"cell": {"a": 3.293, "b": 10.571, "c": 8.339}, "sites": [["Nb", "4c", 0, 0.0465, 0.25], ["Nb", "8f", 0, 0.367, 0.0506], ["Ga", "4c", 0, 0.7438, 0.25], ["N", "4a", 0, 0, 0]], "relaxed_in": "r²SCAN", "starting_structure": "a calculated one, made by putting other elements into a structure from the Materials Project or the Crystallography Open Database and relaxing it with the learned potential PET-OMat"}, "values": {"sites": {"Nb1": {"Vzz_1e21_V_per_m2": 9.24, "asymmetry": 0.38, "isotope": "93Nb", "quadrupole_coupling_size_MHz": 71.5, "highest_NQR_line_MHz": 11.8}, "Nb2": {"Vzz_1e21_V_per_m2": -3.41, "asymmetry": 0.38, "isotope": "93Nb", "quadrupole_coupling_size_MHz": 26.4, "highest_NQR_line_MHz": 4.34}, "Ga": {"Vzz_1e21_V_per_m2": -3.81, "asymmetry": 0.52, "Vzz_axis": "along c", "isotope": "69Ga", "quadrupole_coupling_size_MHz": 15.8, "highest_NQR_line_MHz": 8.22}, "N": {"Vzz_1e21_V_per_m2": -1.65, "asymmetry": 0.71, "isotope": "14N", "quadrupole_coupling_size_MHz": 0.817, "highest_NQR_line_MHz": 0.758}}}, "ground_state": {"method": "r²SCAN", "program": "dft", "energy_above_hull_meV_per_atom": 8, "magnetic_order": "none"}, "notes_on_the_results": {"notes": ["By Löwdin's projections, Ga's p orbital along the axis of Vzz holds 0.92 electrons, and the two across it 0.81 each on average. These counts move charge from anions to cations, so they compare only between sites with like neighbours, and to about 0.03 electron. In our tests an imbalance of under 0.2 electron followed the gradient poorly.", "At Nb1, Nb2 and N, a coarser mesh of k-points may change the gradient by up to a quarter, or by 0.04 × 10²¹ V/m² where it is small."]}, "run_times": {"this_property": ["r²SCAN single point with electric field gradients, 2 runs (10 atoms): 10 s (1,280 k-points) and 22 s (2,880 k-points) on 16 vCPUs (AMD EPYC).", "r²SCAN single point (10 atoms, 600 k-points): 31 s on 4 vCPUs (AMD EPYC).", "Together these used 11 vCPU-minutes."]}}